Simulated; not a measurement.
{"formula": "LaCr2Al20", "space_group": "Fd-3m", "property": "Raman spectrum", "method": {"name": "harmonic modes at Γ, from force constants by displacements in r²SCAN", "program": "The DFT code, with our own scripts for the modes and their symmetries", "known_error": "In our tests on 8 metals, half of 23 measured Raman lines were met within 2.1%, but three were 13 to 15% off."}, "notes": ["The lines' areas aren't calculated.", "Scattering by magnons is left out.", "The k-points can move a metal's low modes far: in our tests a denser mesh raised one by half in one metal, and made a large imaginary one real in another.", "The remaining notes are on the crystal's structure and ground state.", "r²SCAN puts the magnetic metals Cr, Fe and Co too low in energy beside many of their compounds, so one that has been made can seem unstable, most of all where that element is among its competing phases.", "r²SCAN can give a metal moments that are too large, or that the real one lacks, and can choose the wrong order."], "caution": "Some of these results are doubtful; see the notes after them.", "values": {"lines_allowed_by_symmetry": 16, "strongest_line_cm-1": null, "strongest_line_percent_of_area": null, "strongest_line_efficiency_1e-9_per_cm_per_sr": null, "total_efficiency_1e-9_per_cm_per_sr": null, "lines": [{"frequency_cm-1": 117, "symmetry": "T2g", "kinetic_energy_and_motion": "La 90%"}, {"frequency_cm-1": 159, "symmetry": "Eg", "kinetic_energy_and_motion": "Al 100%"}, {"frequency_cm-1": 171, "symmetry": "T2g", "kinetic_energy_and_motion": "Al 97%"}, {"frequency_cm-1": 201, "symmetry": "T2g", "kinetic_energy_and_motion": "Al 98%"}, {"frequency_cm-1": 211, "symmetry": "Eg", "kinetic_energy_and_motion": "Al 100%"}, {"frequency_cm-1": 228, "symmetry": "T2g", "kinetic_energy_and_motion": "Al 98%"}, {"frequency_cm-1": 257, "symmetry": "T2g", "kinetic_energy_and_motion": "Al 99%"}, {"frequency_cm-1": 272, "symmetry": "A1g", "kinetic_energy_and_motion": "Al 100%"}, {"frequency_cm-1": 281, "symmetry": "Eg", "kinetic_energy_and_motion": "Al 100%"}, {"frequency_cm-1": 303, "symmetry": "T2g", "kinetic_energy_and_motion": "Al 100%"}, {"frequency_cm-1": 305, "symmetry": "A1g", "kinetic_energy_and_motion": "Al 100%"}, {"frequency_cm-1": 314, "symmetry": "T2g", "kinetic_energy_and_motion": "Al 100%"}, {"frequency_cm-1": 325, "symmetry": "Eg", "kinetic_energy_and_motion": "Al 100%"}, {"frequency_cm-1": 327, "symmetry": "T2g", "kinetic_energy_and_motion": "Al 100%"}, {"frequency_cm-1": 376, "symmetry": "A1g", "kinetic_energy_and_motion": "Al 100%"}, {"frequency_cm-1": 397, "symmetry": "T2g", "kinetic_energy_and_motion": "Al 100%"}], "optical_modes_by_where_symmetry_allows_them": {"Raman": "3A1g + 4Eg + 9T2g", "infrared": "12T1u", "neither Raman nor infrared": "A1u + A2g + 5A2u + 6Eu + 6T1g + 8T2u"}}, "structure": {"origin_choice": 2, "cell": {"a": 14.443}, "sites": [["La", "8a", 0.125, 0.125, 0.125], ["Cr", "16d", 0.5, 0.5, 0.5], ["Al", "16c", 0, 0, 0], ["Al", "48f", 0.4894, 0.125, 0.125], ["Al", "96g", 0.0579, 0.0579, 0.3277]], "relaxed_in": "r²SCAN", "starting_structure": "a measured one from the Crystallography Open Database"}, "ground_state": {"method": "r²SCAN", "program": "dft", "energy_above_hull_meV_per_atom": 4, "magnetic_order": "ferromagnetic"}, "notes_on_the_results": {"notes": ["In r²SCAN the crystal has no gap, so any laser would be in resonance.", "A separate calculation of its harmonic spectrum, by frozen waves, found no imaginary mode at its own wavevectors."]}, "run_times": {"this_property": ["r²SCAN finite-difference Γ-point phonons with their ground state (46 atoms, 5×5×5 k-mesh, spin-polarised): 22 min on 16 vCPUs (AMD EPYC)."]}}